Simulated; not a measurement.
{"formula": "SrZnOS", "space_group": "Cmc2_1", "property": "Bader charges", "method": {"name": "r²SCAN, with Bader's analysis of the density", "program": "our DFT code", "known_error": "In our tests on over 100 crystals, our DFT code's and VASP's mean charges of an element differed by 0.01 e in the median, and by about 0.3 e at most, in perchlorates, where our DFT code's match a calculation with all the electrons."}, "notes": ["A Bader charge is not an oxidation state: in a salt it's usually smaller, and in an alloy it also counts how the atoms share the space.", "Our own script averages the atoms' charges, and gives any maximum of the density on a bond between two like atoms of a non-metal or metalloid to those atoms.", "The remaining notes are on the crystal's structure and ground state.", "The gap in r²SCAN is typically 20 to 30% too narrow, by our tests."], "structure": {"cell": {"a": 3.917, "b": 13.339, "c": 5.969}, "sites": [["Sr", "4a", 0, 0.1511, 0], ["Zn", "4a", 0, 0.4325, 0.076], ["O", "4a", 0, 0.4454, 0.4052], ["S", "4a", 0, 0.1664, 0.4978]], "relaxed_in": "r²SCAN", "starting_structure": "a calculated one from the Open Quantum Materials Database"}, "values": {"mean_charges_e": {"Sr": 1.57, "Zn": 1.1, "O": -1.37, "S": -1.29}, "mean_basin_volumes_Å3": {"Sr": 18.3, "Zn": 12.6, "O": 16.2, "S": 30.9}}, "ground_state": {"method": "r²SCAN", "program": "our DFT code", "energy_above_hull_meV_per_atom": 9, "magnetic_order": "none"}, "notes_on_the_results": {"notes": ["The remaining notes are on the crystal's structure and ground state.", "The crystal lies 9 meV per atom above another structure of this formula, one from OQMD in space group P6_3mc."]}, "run_times": {"this_property": ["Our DFT code, r²SCAN single point with Bader charges (8 atoms, 320 k-points): 19 s on 4 vCPUs (AMD EPYC)."]}}